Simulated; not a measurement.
{"series": "H that leaves one passivated site, to end in a nearby bond (at H133, a dangling bond on Si, backed by two Si and one O) in a stack of SiO₂ on Si(001), by the charge", "what_changes": "the charge", "about": "These values are gathered from the members' own records, and the series may have further members that aren't given here. A pair of members is compared in the methods that have both. The methods disagree on it if two put it in opposite orders, each by more than any stated margin, and it's otherwise too close to tell if one is within that margin. Signs are counted likewise. A percentage is null where the mean size is within the margin. Agreement between methods doesn't show that they're right.", "quantities": [{"quantity": "the barrier from the start, in eV", "methods_and_checks": [{"for": ["−1"], "about": "Plane-wave PAW DFT, with waves that fade out about a cutoff of 510 eV and end at 561, the one k-point (¼, ¼, ¼) and 0.01 eV of Gaussian smearing. A learned potential proposed each route, and r²SCAN and HSE06 each relaxed its ends and its elastic band, unless a member's note says otherwise. The other hybrids are single points on HSE06's path, and the other functionals on r²SCAN's. Each member has its own lowest route, so the partner atoms can differ, as well as what the series changes. A route has a start and an end. Each is this route's own local minimum, with the reactants or the products side by side, and their lowest form can lie well under it. Against 10 measured activation energies of H₂'s reaction with dangling bonds and of the H's loss, with zero-point terms, HSE06 was 0.35 eV off on average (16% of their size). That missed our marks, but beat predicting no change between like cases. The others' mean misses were: HISS 0.36 eV (17%), r²SCAN 0.39 eV (18%). At the Si and Ge of a channel, its barriers counted from H₂ in the gas were on average 0.33 eV too low (21%), and its energies to free an H atom 0.48 eV too high (18%). Some of the measured barriers count from H₂ dissolved in the oxide, which could move that first error by 0.1 eV (6%) either way. Those are all in Si, SiGe, SiC or SiO₂, and no other material's, passivant's or step's energy was checked. For SiO₂ on Si(001), the HSE06 barrier for holes from Si into amorphous SiO₂, as a mean over its interfaces, is 0.74 eV (17%) under the median of 4 laboratories' measurements. For SiO₂ on Si(001), the HSE06 barrier for electrons from the valence edge of Si into amorphous SiO₂, as a mean over its interfaces, is 0.49 eV (12%) under the median of 2 laboratories' measurements."}, {"for": ["no added charge"], "about": "Plane-wave PAW DFT, with waves that fade out about a cutoff of 510 eV and end at 561, the one k-point (¼, ¼, ¼) and 0.01 eV of Gaussian smearing. A learned potential proposed each route, and r²SCAN and HSE06 each relaxed its ends and its elastic band, unless a member's note says otherwise. The other hybrids are single points on HSE06's path, and the other functionals on r²SCAN's. Each member has its own lowest route, so the partner atoms can differ, as well as what the series changes. A route has a start and an end. Each is this route's own local minimum, with the reactants or the products side by side, and their lowest form can lie well under it. Against 10 measured activation energies of H₂'s reaction with dangling bonds and of the H's loss, with zero-point terms, HSE06 was 0.35 eV off on average (16% of their size). That missed our marks, but beat predicting no change between like cases. The others' mean misses were: HISS 0.36 eV (17%), r²SCAN 0.39 eV (18%). At the Si and Ge of a channel, its barriers counted from H₂ in the gas were on average 0.33 eV too low (21%), and its energies to free an H atom 0.48 eV too high (18%). Some of the measured barriers count from H₂ dissolved in the oxide, which could move that first error by 0.1 eV (6%) either way. Those are all in Si, SiGe, SiC or SiO₂, and no other material's, passivant's or step's energy was checked."}], "members": [{"member": "−1", "note": "It breaks Si117–Si127 and Si128–H259. It forms Si117–H259 and Si127–H259. The hybrids' values are single points on r²SCAN's path. In HSE06, HISS and r²SCAN throughout the step a carrier stays in the stack's own bands, or on atoms further from the site, so the reacting atoms have another charge than the cell's, and the energies have no correction.", "HSE06": 2.92, "HISS": 3.18, "r²SCAN": 2.85}, {"member": "no added charge", "note": "It breaks Si117–Si127 and Si128–H259. It forms Si117–H259 and Si127–H259.", "HSE06": 2.93, "HISS": 3.21, "r²SCAN": 2.86, "RPBE": 2.68}], "agreement": {"margin": 0.05, "all methods": {"on_each_member's_sign": {"agree": 2, "disagree": 0}, "on_each_pair's_order": {"agree": 0, "disagree": 0, "too_close_to_tell": 1}}, "HISS against HSE06": {"on_each_member's_sign": {"agree": 2, "disagree": 0}, "on_each_pair's_order": {"agree": 0, "disagree": 0, "too_close_to_tell": 1}, "mean_difference": 0.27, "mean_absolute_difference_as_percent_of_the_mean_size": 9.2, "mean_absolute_difference_in_changes_between_members_as_percent_of_their_mean_size": null}, "r²SCAN against HSE06": {"on_each_member's_sign": {"agree": 2, "disagree": 0}, "on_each_pair's_order": {"agree": 0, "disagree": 0, "too_close_to_tell": 1}, "mean_difference": -0.07, "mean_absolute_difference_as_percent_of_the_mean_size": 2.4, "mean_absolute_difference_in_changes_between_members_as_percent_of_their_mean_size": null}}}, {"quantity": "the reverse barrier, in eV", "methods_and_checks": [{"for": ["−1", "+1"], "about": "Plane-wave PAW DFT, with waves that fade out about a cutoff of 510 eV and end at 561, the one k-point (¼, ¼, ¼) and 0.01 eV of Gaussian smearing. A learned potential proposed each route, and r²SCAN and HSE06 each relaxed its ends and its elastic band, unless a member's note says otherwise. The other hybrids are single points on HSE06's path, and the other functionals on r²SCAN's. Each member has its own lowest route, so the partner atoms can differ, as well as what the series changes. A route has a start and an end. Each is this route's own local minimum, with the reactants or the products side by side, and their lowest form can lie well under it. Against 10 measured activation energies of H₂'s reaction with dangling bonds and of the H's loss, with zero-point terms, HSE06 was 0.35 eV off on average (16% of their size). That missed our marks, but beat predicting no change between like cases. The others' mean misses were: HISS 0.36 eV (17%), r²SCAN 0.39 eV (18%). At the Si and Ge of a channel, its barriers counted from H₂ in the gas were on average 0.33 eV too low (21%), and its energies to free an H atom 0.48 eV too high (18%). Some of the measured barriers count from H₂ dissolved in the oxide, which could move that first error by 0.1 eV (6%) either way. Those are all in Si, SiGe, SiC or SiO₂, and no other material's, passivant's or step's energy was checked. For SiO₂ on Si(001), the HSE06 barrier for holes from Si into amorphous SiO₂, as a mean over its interfaces, is 0.74 eV (17%) under the median of 4 laboratories' measurements. For SiO₂ on Si(001), the HSE06 barrier for electrons from the valence edge of Si into amorphous SiO₂, as a mean over its interfaces, is 0.49 eV (12%) under the median of 2 laboratories' measurements."}, {"for": ["no added charge"], "about": "Plane-wave PAW DFT, with waves that fade out about a cutoff of 510 eV and end at 561, the one k-point (¼, ¼, ¼) and 0.01 eV of Gaussian smearing. A learned potential proposed each route, and r²SCAN and HSE06 each relaxed its ends and its elastic band, unless a member's note says otherwise. The other hybrids are single points on HSE06's path, and the other functionals on r²SCAN's. Each member has its own lowest route, so the partner atoms can differ, as well as what the series changes. A route has a start and an end. Each is this route's own local minimum, with the reactants or the products side by side, and their lowest form can lie well under it. Against 10 measured activation energies of H₂'s reaction with dangling bonds and of the H's loss, with zero-point terms, HSE06 was 0.35 eV off on average (16% of their size). That missed our marks, but beat predicting no change between like cases. The others' mean misses were: HISS 0.36 eV (17%), r²SCAN 0.39 eV (18%). At the Si and Ge of a channel, its barriers counted from H₂ in the gas were on average 0.33 eV too low (21%), and its energies to free an H atom 0.48 eV too high (18%). Some of the measured barriers count from H₂ dissolved in the oxide, which could move that first error by 0.1 eV (6%) either way. Those are all in Si, SiGe, SiC or SiO₂, and no other material's, passivant's or step's energy was checked."}], "members": [{"member": "−1", "note": "It breaks Si117–Si127 and Si128–H259. It forms Si117–H259 and Si127–H259. The hybrids' values are single points on r²SCAN's path. In HSE06, HISS and r²SCAN throughout the step a carrier stays in the stack's own bands, or on atoms further from the site, so the reacting atoms have another charge than the cell's, and the energies have no correction.", "HSE06": 0.51, "HISS": 0.6, "r²SCAN": 0.53}, {"member": "no added charge", "note": "It breaks Si117–Si127 and Si128–H259. It forms Si117–H259 and Si127–H259.", "HSE06": 0.51, "HISS": 0.59, "r²SCAN": 0.52, "RPBE": 0.45}, {"member": "+1", "note": "It breaks Si117–Si127 and Si128–H259. It forms Si117–H259 and Si127–H259.", "HSE06": 0.47, "HISS": 0.59, "r²SCAN": 0.44}], "agreement": {"margin": 0.05, "all methods": {"on_each_member's_sign": {"agree": 3, "disagree": 0}, "on_each_pair's_order": {"agree": 0, "disagree": 0, "too_close_to_tell": 3}}, "HISS against HSE06": {"on_each_member's_sign": {"agree": 3, "disagree": 0}, "on_each_pair's_order": {"agree": 0, "disagree": 0, "too_close_to_tell": 3}, "mean_difference": 0.0967, "mean_absolute_difference_as_percent_of_the_mean_size": 19.5, "mean_absolute_difference_in_changes_between_members_as_percent_of_their_mean_size": null}, "r²SCAN against HSE06": {"on_each_member's_sign": {"agree": 3, "disagree": 0}, "on_each_pair's_order": {"agree": 0, "disagree": 0, "too_close_to_tell": 3}, "mean_difference": 0.0, "mean_absolute_difference_as_percent_of_the_mean_size": 4.0, "mean_absolute_difference_in_changes_between_members_as_percent_of_their_mean_size": null}}}, {"quantity": "the reaction energy, in eV", "methods_and_checks": [{"for": ["−1"], "about": "Plane-wave PAW DFT, with waves that fade out about a cutoff of 510 eV and end at 561, the one k-point (¼, ¼, ¼) and 0.01 eV of Gaussian smearing. A learned potential proposed each route, and r²SCAN and HSE06 each relaxed its ends and its elastic band, unless a member's note says otherwise. The other hybrids are single points on HSE06's path, and the other functionals on r²SCAN's. Each member has its own lowest route, so the partner atoms can differ, as well as what the series changes. A route has a start and an end. Each is this route's own local minimum, with the reactants or the products side by side, and their lowest form can lie well under it. Against 10 measured activation energies of H₂'s reaction with dangling bonds and of the H's loss, with zero-point terms, HSE06 was 0.35 eV off on average (16% of their size). That missed our marks, but beat predicting no change between like cases. The others' mean misses were: HISS 0.36 eV (17%), r²SCAN 0.39 eV (18%). At the Si and Ge of a channel, its barriers counted from H₂ in the gas were on average 0.33 eV too low (21%), and its energies to free an H atom 0.48 eV too high (18%). Some of the measured barriers count from H₂ dissolved in the oxide, which could move that first error by 0.1 eV (6%) either way. Those are all in Si, SiGe, SiC or SiO₂, and no other material's, passivant's or step's energy was checked. For SiO₂ on Si(001), the HSE06 barrier for holes from Si into amorphous SiO₂, as a mean over its interfaces, is 0.74 eV (17%) under the median of 4 laboratories' measurements. For SiO₂ on Si(001), the HSE06 barrier for electrons from the valence edge of Si into amorphous SiO₂, as a mean over its interfaces, is 0.49 eV (12%) under the median of 2 laboratories' measurements."}, {"for": ["no added charge"], "about": "Plane-wave PAW DFT, with waves that fade out about a cutoff of 510 eV and end at 561, the one k-point (¼, ¼, ¼) and 0.01 eV of Gaussian smearing. A learned potential proposed each route, and r²SCAN and HSE06 each relaxed its ends and its elastic band, unless a member's note says otherwise. The other hybrids are single points on HSE06's path, and the other functionals on r²SCAN's. Each member has its own lowest route, so the partner atoms can differ, as well as what the series changes. A route has a start and an end. Each is this route's own local minimum, with the reactants or the products side by side, and their lowest form can lie well under it. Against 10 measured activation energies of H₂'s reaction with dangling bonds and of the H's loss, with zero-point terms, HSE06 was 0.35 eV off on average (16% of their size). That missed our marks, but beat predicting no change between like cases. The others' mean misses were: HISS 0.36 eV (17%), r²SCAN 0.39 eV (18%). At the Si and Ge of a channel, its barriers counted from H₂ in the gas were on average 0.33 eV too low (21%), and its energies to free an H atom 0.48 eV too high (18%). Some of the measured barriers count from H₂ dissolved in the oxide, which could move that first error by 0.1 eV (6%) either way. Those are all in Si, SiGe, SiC or SiO₂, and no other material's, passivant's or step's energy was checked."}], "members": [{"member": "−1", "note": "It breaks Si117–Si127 and Si128–H259. It forms Si117–H259 and Si127–H259. The hybrids' values are single points on r²SCAN's path. In HSE06, HISS and r²SCAN throughout the step a carrier stays in the stack's own bands, or on atoms further from the site, so the reacting atoms have another charge than the cell's, and the energies have no correction.", "HSE06": 2.4, "HISS": 2.58, "r²SCAN": 2.32}, {"member": "no added charge", "note": "It breaks Si117–Si127 and Si128–H259. It forms Si117–H259 and Si127–H259.", "HSE06": 2.42, "HISS": 2.62, "r²SCAN": 2.35, "RPBE": 2.23}], "agreement": {"margin": 0.05, "all methods": {"on_each_member's_sign": {"agree": 2, "disagree": 0}, "on_each_pair's_order": {"agree": 0, "disagree": 0, "too_close_to_tell": 1}}, "HISS against HSE06": {"on_each_member's_sign": {"agree": 2, "disagree": 0}, "on_each_pair's_order": {"agree": 0, "disagree": 0, "too_close_to_tell": 1}, "mean_difference": 0.19, "mean_absolute_difference_as_percent_of_the_mean_size": 7.9, "mean_absolute_difference_in_changes_between_members_as_percent_of_their_mean_size": null}, "r²SCAN against HSE06": {"on_each_member's_sign": {"agree": 2, "disagree": 0}, "on_each_pair's_order": {"agree": 0, "disagree": 0, "too_close_to_tell": 1}, "mean_difference": -0.075, "mean_absolute_difference_as_percent_of_the_mean_size": 3.1, "mean_absolute_difference_in_changes_between_members_as_percent_of_their_mean_size": null}}}, {"quantity": "the top's height over the separated reactants, with the site neutral, any molecule in the gas and any carrier at the band edge of Si, in eV", "methods_and_checks": [{"for": ["no added charge"], "about": "Plane-wave PAW DFT, with waves that fade out about a cutoff of 510 eV and end at 561, the one k-point (¼, ¼, ¼) and 0.01 eV of Gaussian smearing. A learned potential proposed each route, and r²SCAN and HSE06 each relaxed its ends and its elastic band, unless a member's note says otherwise. The other hybrids are single points on HSE06's path, and the other functionals on r²SCAN's. Each member has its own lowest route, so the partner atoms can differ, as well as what the series changes. A route has a start and an end. Each is this route's own local minimum, with the reactants or the products side by side, and their lowest form can lie well under it. Against 10 measured activation energies of H₂'s reaction with dangling bonds and of the H's loss, with zero-point terms, HSE06 was 0.35 eV off on average (16% of their size). That missed our marks, but beat predicting no change between like cases. The others' mean misses were: HISS 0.36 eV (17%), r²SCAN 0.39 eV (18%). At the Si and Ge of a channel, its barriers counted from H₂ in the gas were on average 0.33 eV too low (21%), and its energies to free an H atom 0.48 eV too high (18%). Some of the measured barriers count from H₂ dissolved in the oxide, which could move that first error by 0.1 eV (6%) either way. Those are all in Si, SiGe, SiC or SiO₂, and no other material's, passivant's or step's energy was checked."}, {"for": ["+1"], "about": "Plane-wave PAW DFT, with waves that fade out about a cutoff of 510 eV and end at 561, the one k-point (¼, ¼, ¼) and 0.01 eV of Gaussian smearing. A learned potential proposed each route, and r²SCAN and HSE06 each relaxed its ends and its elastic band, unless a member's note says otherwise. The other hybrids are single points on HSE06's path, and the other functionals on r²SCAN's. Each member has its own lowest route, so the partner atoms can differ, as well as what the series changes. A route has a start and an end. Each is this route's own local minimum, with the reactants or the products side by side, and their lowest form can lie well under it. Against 10 measured activation energies of H₂'s reaction with dangling bonds and of the H's loss, with zero-point terms, HSE06 was 0.35 eV off on average (16% of their size). That missed our marks, but beat predicting no change between like cases. The others' mean misses were: HISS 0.36 eV (17%), r²SCAN 0.39 eV (18%). At the Si and Ge of a channel, its barriers counted from H₂ in the gas were on average 0.33 eV too low (21%), and its energies to free an H atom 0.48 eV too high (18%). Some of the measured barriers count from H₂ dissolved in the oxide, which could move that first error by 0.1 eV (6%) either way. Those are all in Si, SiGe, SiC or SiO₂, and no other material's, passivant's or step's energy was checked. For SiO₂ on Si(001), the HSE06 barrier for holes from Si into amorphous SiO₂, as a mean over its interfaces, is 0.74 eV (17%) under the median of 4 laboratories' measurements. For SiO₂ on Si(001), the HSE06 barrier for electrons from the valence edge of Si into amorphous SiO₂, as a mean over its interfaces, is 0.49 eV (12%) under the median of 2 laboratories' measurements."}], "members": [{"member": "no added charge", "note": "It breaks Si117–Si127 and Si128–H259. It forms Si117–H259 and Si127–H259.", "HSE06": 2.93, "HISS": 3.2, "r²SCAN": 2.86, "RPBE": 2.68}, {"member": "+1", "note": "It breaks Si117–Si127 and Si128–H259. It forms Si117–H259 and Si127–H259.", "HSE06": 2.53, "HISS": 2.54, "r²SCAN": 2.64}], "agreement": {"margin": 0.05, "all methods": {"on_each_member's_sign": {"agree": 2, "disagree": 0}, "on_each_pair's_order": {"agree": 1, "disagree": 0}}, "HISS against HSE06": {"on_each_member's_sign": {"agree": 2, "disagree": 0}, "on_each_pair's_order": {"agree": 1, "disagree": 0}, "mean_difference": 0.14, "mean_absolute_difference_as_percent_of_the_mean_size": 5.1, "mean_absolute_difference_in_changes_between_members_as_percent_of_their_mean_size": 65.0}, "r²SCAN against HSE06": {"on_each_member's_sign": {"agree": 2, "disagree": 0}, "on_each_pair's_order": {"agree": 1, "disagree": 0}, "mean_difference": 0.02, "mean_absolute_difference_as_percent_of_the_mean_size": 3.3, "mean_absolute_difference_in_changes_between_members_as_percent_of_their_mean_size": 45.0}}}]}